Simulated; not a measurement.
{"formula": "RuPtIn2", "space_group": "P4/mmm", "property": "band gap", "method": {"name": "HSE06, without phonons or spin–orbit coupling", "program": "dft", "known_error": "In our tests HSE06 closed several narrow gaps, of up to 0.3 eV, and an optical one of 0.75 eV. A zero can also be false where the real crystal has a lower symmetry."}, "notes": ["An atomic sphere holds only a third to three quarters of a 4d or 5d ion's spin."], "caution": "The crystal's structure or ground state is in some doubt; see the notes after the results.", "structure": {"cell": {"a": 4.42, "c": 3.47}, "sites": [["Ru", "1a", 0, 0, 0], ["Pt", "1c", 0.5, 0.5, 0], ["In", "2e", 0, 0.5, 0.5]], "relaxed_in": "r²SCAN", "starting_structure": "a calculated one from the Alexandria database"}, "values": {"band_gap_eV": 0.0, "sizes_of_the_largest_moments_within_atomic_spheres_μB": {"Ru": 0.3}}, "ground_state": {"method": "r²SCAN", "program": "dft", "energy_above_hull_meV_per_atom": 154, "band_gap_eV": 0.0, "band_gap_with_spin_orbit_eV": 0.0, "magnetic_order": "ferromagnetic", "kind_of_order_is_decided_in_this_method": false}, "notes_on_the_results": {"notes": ["Neither spin has a gap at the Fermi level in HSE06.", "The remaining notes are on the crystal's structure and ground state.", "The magnetic order is undecided, since the lowest states are too close to rank with confidence. DFT often gives a metal weak moments that the real one lacks, so this one's may not be real."]}, "run_times": {"this_property": ["HSE06 single point with band energies (4 atoms, 250 k-points, bands at 10 k-points, spin-polarised): 19 s on 16 vCPUs (Intel Xeon)."]}}